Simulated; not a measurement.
{"formula": "NaCuScCl5", "space_group": "C2/c", "property": "spin–orbit splittings at the band edges", "method": {"name": "r²SCAN with spin–orbit coupling", "program": "dft", "known_error": "In our tests on 11 semiconductors with no atom heavier than tellurium, r²SCAN's split-off energies were typically 5% under the measured ones (in Carrier and Wei, arXiv:cond-mat/0403409), while its gaps are usually too narrow, and its spin splittings have had only one test against measurement (Sakano et al., arXiv:1205.3005)."}, "notes": ["The bands, and so the gap, were made self-consistent with spin–orbit coupling, with no atom moved.", "The crystal has an inversion, which with time reversal keeps every level twofold, so no band's spins are split.", "The remaining notes are on the crystal's structure and ground state.", "r²SCAN binds monovalent Cu in halides too weakly against divalent Cu and the metal, by 0.3 to 0.5 eV for each Cu atom in our tests against measurement. So it makes the real CuCl, CuBr and CuI unstable, and halides with less Cu too stable.", "r²SCAN puts Cu's and Ag's filled d levels too high, so such a compound's gap is typically 1 to 2 eV too narrow, and can close."], "structure": {"cell": {"a": 8.002, "b": 11.24, "c": 9.289, "beta": 112.68}, "sites": [["Na", "4e", 0, 0.3681, 0.25], ["Cu", "4e", 0, 0.6926, 0.25], ["Sc", "4a", 0, 0, 0], ["Cl", "4e", 0, 0.0909, 0.25], ["Cl", "8f", 0.1362, 0.1899, 0.627], ["Cl", "8f", 0.1855, 0.4307, 0.9443]], "relaxed_in": "r²SCAN", "starting_structure": "a calculated one from the Alexandria database"}, "values": {"r²SCAN_gap_without_the_coupling_eV": 1.69, "r²SCAN_gap_with_the_coupling_eV": 1.67, "valence_top_at": "Γ", "conduction_bottom_at": "Γ", "valence_spin_splitting_meV": 0, "valence_spin_splitting_coefficient_α_eV_Å": 0, "conduction_spin_splitting_meV": 0, "conduction_spin_splitting_coefficient_α_eV_Å": 0}, "ground_state": {"method": "r²SCAN", "program": "dft", "energy_above_hull_meV_per_atom": 35, "magnetic_order": "none"}, "notes_on_the_results": {"notes": ["Without the coupling, neither edge is a threefold level that lies clear of the other bands, so no split-off energy is given."]}, "run_times": {"this_property": ["r²SCAN+SOC single point with band energies (16 atoms, 24 k-points, with a search for the band edges over many further k-points): 23 s on 16 vCPUs (Intel Xeon)."]}}